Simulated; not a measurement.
{"formula": "CeTi2O5", "space_group": "P-1", "property": "effective masses", "method": {"name": "r²SCAN+U without spin–orbit coupling or phonons, as the bare bands' conductivity masses, averaged over each edge's carriers at 300 K", "program": "The DFT code and BoltzTraP2 26.3.1"}, "notes": ["A carrier's mass is the harmonic mean over directions.", "The distance to the next band is the least at one k-point, among the states within 0.1 eV of the edge.", "The moments are held in their order, which a real crystal may have lost at 300 K. Another order, even of nearly the same energy, can halve or double a heavy mass.", "Values are capped at 50 mₑ. A heavier mass is only rough, and the interpolation's noise can make it far too light.", "These masses can depend strongly on the U, and with the same U two codes differed by a quarter in one of our tests. Real carriers in such a crystal may hop as small polarons, which are left out.", "The remaining notes are on the crystal's structure and ground state.", "In our tests on oxides, the gap in r²SCAN with a U missed measured ones by 0.5 eV on average, and was about as often too wide as too narrow.", "r²SCAN+U can choose the wrong magnetic order, or give one to a crystal that really has none.", "With a U, an order of the d orbitals can distort a crystal far more than it really does."], "caution": "Some of these results are doubtful; see the notes after them.", "structure": {"cell": {"a": 3.699, "b": 5.017, "c": 11.742, "alpha": 89.68, "beta": 89.93, "gamma": 89.96}, "sites": [["Ce", "2i", 0.2489, 0.3534, 0.2573], ["Ti", "2i", 0.2503, 0.1101, 0.9043], ["Ti", "2i", 0.253, 0.1177, 0.5927], ["O", "2i", 0.2474, 0.0469, 0.4192], ["O", "2i", 0.2497, 0.0195, 0.0745], ["O", "2i", 0.2502, 0.4505, 0.876], ["O", "2i", 0.2507, 0.9669, 0.7577], ["O", "2i", 0.2523, 0.4675, 0.6331]], "relaxed_in": "r²SCAN+U (U = 1 eV on Ce and 1.4 eV on Ti)", "starting_structure": "a calculated one, made by putting other elements into a structure from the Materials Project or the Crystallography Open Database and relaxing it with the learned potential PET-OMat"}, "values": {"electron_mass_mₑ": 4.3, "electron_masses_by_direction_mₑ": {"along a": 1.8, "along b": 6.9, "along c": "over 50"}, "electron_density_of_states_mass_mₑ": 5.0, "effective_density_of_conduction_states_at_300_K_per_cm3": 2.8e+20, "distance_to_the_next_conduction_band_of_its_spin_eV": 0.26, "hole_mass_mₑ": 17, "hole_masses_by_direction_mₑ": {"at 9° from c": 8.0, "at 9° from the normal to the bc plane": 20, "along b": "over 50"}, "hole_density_of_states_mass_mₑ": 13, "effective_density_of_valence_states_at_300_K_per_cm3": 1.1e+21, "distance_to_the_next_valence_band_of_its_spin_eV": 0.26}, "ground_state": {"method": "r²SCAN+U", "program": "dft", "energy_above_hull_meV_per_atom": 65, "magnetic_order": "antiferromagnetic", "kind_of_order_is_decided_in_this_method": false}, "notes_on_the_results": {"notes": ["Electrons: 1.80 mₑ along a, 6.87 along b and 580 along c, with a harmonic mean of 4.26. Their density-of-states mass, with all bands and valleys, is 5.02 mₑ. At the edge's own wavevector, the next band of its spin lies 0.36 eV higher. Among the states within 0.1 eV of the edge, that vertical distance falls to about 0.26 eV.", "Holes: 8.00 mₑ at 9° from c, 20.0 at 9° from the normal to the bc plane and 850 along b, with a harmonic mean of 17.0. Their density-of-states mass, with all bands and valleys, is 12.7 mₑ. At the edge's own wavevector, the next band of its spin lies 0.49 eV lower. Among the states within 0.1 eV of the edge, that vertical distance falls to about 0.26 eV.", "The gap of these bands, 0.42 eV, is well under HSE06's, 0.87, but HSE06 can overstate the gaps of such compounds, so either may be the nearer.", "The real crystal may be a metal, without these band edges.", "The conduction band may be cerium's 4f, which r²SCAN misplaces.", "The magnetic cell is twice as large as the crystal's primitive cell. That folds the bands, so the next band can be the same one, brought from another wavevector.", "The remaining notes are on the crystal's structure and ground state.", "The crystal's structure is within 0.1 Å of space group P2_1/m.", "The crystal's relaxation began in space group Pmmn with 16 atoms in the primitive cell, and didn't keep that symmetry.", "Against the structure on which the magnetic orders were first compared, the lowest one's relaxation strains the crystal by up to 1.5% and shifts atoms by up to 0.09 Å."], "on_the_method": {"known_error": "We have no test on magnets or on bands as narrow as its electrons' and holes', whose masses depend strongly on the functional and the U, and whose real carriers often hop as small polarons."}}, "run_times": {"this_property": ["r²SCAN+U single point with band energies, 5 runs (32 atoms, 240 k-points, spin-polarised): from 1.9 min (bands at 1 k-point) to 7.4 min (bands at 320 k-points) on 16 vCPUs, summing to 20 min.", "BoltzTraP2, band interpolation and Boltzmann transport (32 atoms, 10 bands, 331 irreducible k-points): 3 s on 4 vCPUs (Intel Xeon).", "Together these used 5.3 vCPU-hours."]}}